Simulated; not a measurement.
{"formula": "BaSrMgAs2", "space_group": "Cmc2_1", "property": "Seebeck coefficient against doping and temperature", "of": {"carriers": "holes"}, "method": {"name": "Boltzmann equation at a constant relaxation time, on r²SCAN's bands with spin–orbit coupling and without rVV10", "program": "The DFT code and BoltzTraP2 26.3.1", "known_error": "In our only tests with gaps over 1 eV in r²SCAN, on three oxides and TiCoSb, whose gaps reach 2.2 eV, it fell short of all 14 measured coefficients, typically by a third. Our checks add no k-points between the lines that a note describes, so a value can occasionally be off by several times what they show, above all where many bands cross near an edge, as in a supercell."}, "notes": ["Each mass is that of one parabolic band with as many holes and the same conductivity or Seebeck coefficient.", "The values without an axis are for grains of all orientations side by side.", "While one sign of carrier conducts, the coefficient depends on how the relaxation time changes with energy, and not on its length. The second set of values has scattering in proportion to the density of states, which in doped crystals missed measurements by more, nearly always falling short, and sometimes had the wrong sign.", "Doping only moves the Fermi level in the static crystal's bands, which is crude at 10²¹ per cm³. Phonon drag and polarons are left out, and whether the crystal can be so doped or so heated isn't calculated.", "The remaining notes are on the crystal's structure and ground state.", "The gap in r²SCAN+rVV10 is typically 20 to 30% too narrow, by our tests."], "structure": {"cell": {"a": 4.53, "b": 17.522, "c": 7.593}, "sites": [["Ba", "4a", 0, 0.2026, 0], ["Sr", "4a", 0, 0.0322, 0.3169], ["Mg", "4a", 0, 0.4079, 0.1643], ["As", "4a", 0, 0.1644, 0.5801], ["As", "4a", 0, 0.4435, 0.522]], "relaxed_in": "r²SCAN+rVV10", "starting_structure": "a calculated one, made by putting other elements into a structure from the Materials Project or the Crystallography Open Database and relaxing it with the learned potential PET-OMat"}, "values": {"net_doping_per_cm3": [1e+18, 1e+19, 1e+20, 1e+21], "seebeck_coefficient_microvolt_per_K": {"300 K": [448, 260, 128, 40], "600 K": [587, 392, 214, 79], "900 K": [655, 462, 272, 111]}, "seebeck_coefficient_with_scattering_by_density_of_states_microvolt_per_K": {"300 K": [364, 174, 44, 10], "600 K": [481, 286, 117, 24], "900 K": [544, 359, 175, 42]}, "seebeck_coefficient_by_axis_microvolt_per_K": {"a": {"300 K": [450, 262, 129, 41], "600 K": [590, 394, 216, 86], "900 K": [658, 468, 278, 123]}, "b": {"300 K": [457, 268, 125, 49], "600 K": [590, 394, 215, 97], "900 K": [664, 470, 281, 130]}, "c": {"300 K": [442, 255, 128, 36], "600 K": [584, 389, 212, 65], "900 K": [648, 452, 262, 90]}}, "conductivity_over_relaxation_time_1e18_per_ohm_m_s": {"300 K": [0.044, 0.42, 3.4, 24], "600 K": [0.033, 0.33, 3.1, 22], "900 K": [0.028, 0.27, 2.6, 20]}, "conductivity_over_relaxation_time_by_axis_1e18_per_ohm_m_s": {"a": {"300 K": [0.052, 0.5, 4.2, 29], "600 K": [0.041, 0.4, 3.7, 28], "900 K": [0.034, 0.34, 3.3, 26]}, "b": {"300 K": [0.021, 0.2, 1.7, 11], "600 K": [0.016, 0.16, 1.5, 11], "900 K": [0.014, 0.14, 1.3, 11]}, "c": {"300 K": [0.059, 0.56, 4.4, 31], "600 K": [0.043, 0.43, 3.9, 28], "900 K": [0.035, 0.35, 3.3, 24]}}, "undoped_seebeck_coefficient_microvolt_per_K": {"600 K": -382, "900 K": -297}, "undoped_seebeck_coefficient_with_scattering_by_density_of_states_microvolt_per_K": {"600 K": -741, "900 K": -566}, "undoped_seebeck_coefficient_by_axis_microvolt_per_K": {"a": {"600 K": -644, "900 K": -474}, "b": {"600 K": -262, "900 K": -175}, "c": {"600 K": 161, "900 K": 64}}, "undoped_conductivity_over_relaxation_time_1e18_per_ohm_m_s": {"600 K": 3e-05, "900 K": 0.003}, "undoped_conductivity_over_relaxation_time_by_axis_1e18_per_ohm_m_s": {"a": {"600 K": 5.4e-05, "900 K": 0.0055}, "b": {"600 K": 1.3e-05, "900 K": 0.0012}, "c": {"600 K": 2.3e-05, "900 K": 0.0023}}, "undoped_carriers_of_each_sign_per_cm3": {"600 K": 290000000000000.0, "900 K": 3.3e+16}, "fermi_level_below_the_valence_band_top_eV": {"300 K": [-0.07, 0.0, 0.09, 0.28], "600 K": [-0.21, -0.09, 0.05, 0.26], "900 K": [-0.38, -0.2, -0.02, 0.23]}, "conductivity_mass_in_electron_masses": {"300 K": [0.64, 0.67, 0.82, 1.2], "600 K": [0.84, 0.85, 0.92, 1.3], "900 K": [1.0, 1.0, 1.1, 1.4]}, "seebeck_mass_in_electron_masses": {"300 K": [0.7, 0.74, 1.1, 1.3], "600 K": [1.0, 1.1, 1.2, 1.4], "900 K": [1.2, 1.2, 1.3, 1.4]}, "highest_power_factor_over_relaxation_time_1e10_W_per_m_K2_s": {"300 K": 6.3, "600 K": 17, "900 K": 27}, "doping_at_that_power_factor_per_cm3": {"300 K": 2e+20, "600 K": 3e+20, "900 K": 5e+20}, "seebeck_coefficient_at_that_power_factor_microvolt_per_K": {"300 K": 98, "600 K": 136, "900 K": 154}, "with_a_coefficient_of_at_least_100_microvolt_per_K": {"highest_power_factor_over_relaxation_time_1e10_W_per_m_K2_s": {"300 K": 6.3}, "doping_at_that_power_factor_per_cm3": {"300 K": 2e+20}, "seebeck_coefficient_at_that_power_factor_microvolt_per_K": {"300 K": 101}}, "gap_of_these_bands_eV": 1.22}, "ground_state": {"method": "r²SCAN+rVV10", "program": "dft", "energy_above_hull_meV_per_atom": 0, "magnetic_order": "none"}, "notes_on_the_results": {"notes": ["The bands have a gap of 1.22 eV, against a gap of 1.28 eV without spin–orbit coupling.", "Within 0.3 eV of their top, the valence bands have maxima at Γ (one valley) and at Γ (one valley, 0.10 eV lower).", "The sums count the calculated bands' states within 1.2 eV of the band edges, with BoltzTraP2's limit on the Fermi function's argument (fd._FD_XMAX) set to 60. For the second set, our script finds the mean squared velocity at each energy in bins of 0.005 meV, on up to eight randomly shifted k-meshes.", "BoltzTraP2 interpolated the bands from 309 k-points that symmetry leaves distinct, and misses further points near the edges by about 1 meV. The crystal's lattice planes lie up to 8.8 Å apart, so each k-point near a band edge was put on a line of 16 across the zone, at right angles to those planes. As a check, the sums were repeated with lines of half as many, and with a Fourier series that is smoother from one line to the next, each time with other random shifts. That changes the given tables of Seebeck coefficients and conductivities by 1% or less, with a coefficient's size taken as at least 86 μV/K and at most 500.", "At 900 K and light doping, the undoped crystal's own electrons and holes shrink the second set's values. Those values then hang on the gap.", "The undoped values hang on the gap, and the coefficient above all on the assumption that electrons and holes have the same relaxation time. At 600 and 900 K they hold only for a perfect crystal, since a real one's defects can outnumber so few carriers. At 300 K so few carriers cross the gap that they aren't given.", "The highest power factor is sought among the dopings of 10¹⁷ to 10²¹ per cm³ that give the coefficient the carriers' own sign, and leave the Fermi level within 0.5 eV of the gap. At 300 K its coefficient is under 100 μV/K in size, so the carriers' own conduction of heat would leave a poor thermoelectric."]}, "run_times": {"this_property": ["r²SCAN single point, 2 runs (10 atoms): 10 s (36 k-points) and 22 s (160 k-points) on 4 vCPUs (AMD EPYC).", "r²SCAN single point with band energies, 3 runs (10 atoms, 36 k-points): from 11 s (bands at 11 k-points) to 32 s (bands at 62 k-points) on 4 vCPUs (AMD EPYC), summing to 59 s.", "r²SCAN+SOC single point with band energies, 3 runs (10 atoms, 36 k-points): from 32 s (bands at 37 k-points) to 4.1 min (bands at 153 k-points) on 16 vCPUs, summing to 5.7 min.", "r²SCAN+SOC single point with band energies (10 atoms, 36 k-points, bands at 69 k-points): 4 s on one H100 GPU.", "BoltzTraP2, band interpolation and Boltzmann transport, 3 runs (10 atoms, 20 bands): from 23 s to 30 s (both of those: 309 irreducible k-points) on 4 vCPUs (AMD EPYC), summing to 76 s.", "BoltzTraP2, band interpolation and search for valleys (10 atoms, 20 bands, 162 irreducible k-points): 2 s on 4 vCPUs (Intel Xeon).", "Together these used 1.7 vCPU-hours and 4 s of an H100."]}}